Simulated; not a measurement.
{"formula": "SnSbTe2", "space_group": "P4/mmm", "property": "orbital make-up of the electronic states", "method": {"name": "r²SCAN+rVV10, with Löwdin's projections of the states", "program": "our DFT code", "known_error": "In our tests on 61 crystals, our DFT code and VASP agreed within 0.05 eV on a centre and 1 point on a share nine times in ten, but another choice of orbitals often changes a share by 10 to 60% of itself, and typically moves a centre by 0.1 eV, or by 0.3 for an early metal's d and 0.7 for a metal's p."}, "notes": ["Our DFT code projects the states on free atoms' orbitals, made orthogonal by Löwdin's method, and our own script averages over energy, so counts and shares are approximate.", "A shell's centre is the mean energy of the middle 80% of its filled states, over all its element's atoms, and its marks are the means around their 10% and 90% points. Its count includes its share of the bonds, so a formally empty shell has one too.", "Energies are from the Fermi level, and states are counted down to −17 eV. A shell may have gaps between its marks, so its centre is a mean and needn't be a level. Weight in a distant band can pull a mark far out, and the centre too.", "Densities of states are of both spins, and are converged to about 5%, except beside narrow peaks and in dips. Those at the Fermi level are averaged over about 0.1 eV, so beside a steep edge they take in its tail.", "The rest of the states lies in shells that aren't named, such as most elements' outer s, or in no orbital, as between the atoms.", "These states are calculated without spin–orbit coupling, which would split Sb 5p, Sn 5p and Te 5p."], "structure": {"cell": {"a": 4.45, "c": 6.296}, "sites": [["Sn", "1a", 0, 0, 0], ["Sb", "1d", 0.5, 0.5, 0.5], ["Te", "1b", 0, 0, 0.5], ["Te", "1c", 0.5, 0.5, 0]], "relaxed_in": "r²SCAN+rVV10", "starting_structure": "a calculated one from the Alexandria database"}, "values": {"filled_shells": {"Sn 5s": {"electrons_per_atom": 1.9, "centre_eV": -6.81, "lower_mark_eV": -10.0, "upper_mark_eV": -1.6}, "Sn 5p": {"electrons_per_atom": 2.0, "centre_eV": null, "lower_mark_eV": null, "upper_mark_eV": -1.3}, "Sb 5s": {"electrons_per_atom": 1.9, "centre_eV": -9.18, "lower_mark_eV": -12.1, "upper_mark_eV": -3.5}, "Sb 5p": {"electrons_per_atom": 3.0, "centre_eV": -3.32, "lower_mark_eV": -8.2, "upper_mark_eV": -0.3}, "Te 5s": {"electrons_per_atom": 1.8, "centre_eV": -11.93, "lower_mark_eV": -13.1, "upper_mark_eV": -7.0}, "Te 5p": {"electrons_per_atom": 4.2, "centre_eV": -3.58, "lower_mark_eV": -7.1, "upper_mark_eV": -1.6}}, "states_at_the_fermi_level_per_eV_per_atom": 0.58, "mean_states_per_eV_per_atom_in_ranges_from_the_fermi_level": {"−1.5 to 0 eV": 0.36, "−0.3 to 0 eV": 0.49, "0 to 0.3 eV": 0.57, "0 to 1.5 eV": 0.55}, "shares_at_the_fermi_level_percent": {"Sb 5p": 53, "Te 5p": 18, "Sn 5p": 17, "Te 5s": 6, "Sn 5s": 2, "Sb 5s": 1, "the rest": 3}, "states_at_the_fermi_level_per_eV_per_atom_of_its_element": {"Sn 5s": 0.054, "Sn 5p": 0.39, "Sb 5s": 0.023, "Sb 5p": 1.22, "Te 5s": 0.075, "Te 5p": 0.21}}, "ground_state": {"method": "r²SCAN+rVV10", "program": "our DFT code", "energy_above_hull_meV_per_atom": 94, "magnetic_order": "none"}, "notes_on_the_results": {"notes": ["Part of Sn 5p lies far down, among the s bands, which pull its lower mark down to −11.4 eV, and can pull its centre too, which comes out at −4.32 eV, so neither is given as a value.", "Within 1.5 eV of the Fermi level the density of states, per eV and atom and averaged over about 0.1 eV, is highest (0.67) at −1.35 eV. Within 1.5 eV of the Fermi level it is lowest (0.060) at −0.75 eV."]}, "run_times": {"this_property": ["Our DFT code, r²SCAN+rVV10 single point with density of states (4 atoms, 384 k-points, 2,475-point k-mesh for the density of states): 48 s on 4 vCPUs (Intel Xeon)."]}}